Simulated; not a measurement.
{"formula": "ScZr3C2S2", "space_group": "P3m1", "property": "orbital make-up of the electronic states", "method": {"name": "r²SCAN, with Löwdin's projections of the states", "program": "our DFT code", "known_error": "In our tests on 61 crystals, our DFT code and VASP agreed within 0.05 eV on a centre and 1 point on a share nine times in ten, but another choice of orbitals often changes a share by 10 to 60% of itself, and typically moves a centre by 0.1 eV, or by 0.3 for an early metal's d and 0.7 for a metal's p."}, "notes": ["Our DFT code projects the states on free atoms' orbitals, made orthogonal by Löwdin's method, and our own script averages over energy, so counts and shares are approximate.", "A shell's centre is the mean energy of the middle 80% of its filled states, over all its element's atoms, and its marks are the means around their 10% and 90% points. Its count includes its share of the bonds, so a formally empty shell has one too.", "Energies are from the Fermi level, and states are counted down to −17 eV. A shell may have gaps between its marks, so its centre is a mean and needn't be a level. Weight in a distant band can pull a mark far out, and the centre too.", "Densities of states are of both spins, and are converged to about 5%, except beside narrow peaks and in dips. Those at the Fermi level are averaged over about 0.1 eV, so beside a steep edge they take in its tail.", "The rest of the states lies in shells that aren't named, such as most elements' outer s, or in no orbital, as between the atoms. Most metals' empty p shells aren't projected on, so their neighbours' counts and shares take in part of that weight.", "The d shell of Sc is wide enough to take in part of the neighbours' states, so its weight in the filled states and at the Fermi level can be too high."], "structure": {"cell": {"a": 3.429, "c": 12.149}, "sites": [["Sc", "1a", 0, 0, 0], ["Zr", "1a", 0, 0, 0.2955], ["Zr", "1b", "1/3", "2/3", 0.4972], ["Zr", "1b", "1/3", "2/3", 0.7986], ["C", "1c", "2/3", "1/3", 0.3965], ["C", "1c", "2/3", "1/3", 0.8975], ["S", "1a", 0, 0, 0.6479], ["S", "1b", "1/3", "2/3", 0.1474]], "relaxed_in": "r²SCAN", "starting_structure": "a calculated one from the Open Quantum Materials Database"}, "values": {"filled_shells": {"Sc 3d": {"electrons_per_atom": 1.8, "centre_eV": -2.91, "lower_mark_eV": null, "upper_mark_eV": -0.3}, "Zr 4d": {"electrons_per_atom": 2.9, "centre_eV": -3.51, "lower_mark_eV": null, "upper_mark_eV": -0.5}, "C 2p": {"electrons_per_atom": 3.4, "centre_eV": -3.06, "lower_mark_eV": -4.4, "upper_mark_eV": -2.1}, "S 3p": {"electrons_per_atom": 4.7, "centre_eV": -4.78, "lower_mark_eV": -6.3, "upper_mark_eV": -2.8}}, "states_at_the_fermi_level_per_eV_per_atom": 0.38, "mean_states_per_eV_per_atom_in_ranges_from_the_fermi_level": {"−1.5 to 0 eV": 0.23, "−0.3 to 0 eV": 0.37, "0 to 0.3 eV": 0.28, "0 to 1.5 eV": 0.3}, "shares_at_the_fermi_level_percent": {"Zr 4d": 67, "Sc 3d": 19, "C 2p": 5, "S 3p": 3, "the rest": 5}, "states_at_the_fermi_level_per_eV_per_atom_of_its_element": {"Sc 3d": 0.59, "Zr 4d": 0.68, "C 2p": 0.075, "S 3p": 0.052}}, "ground_state": {"method": "r²SCAN", "program": "our DFT code", "energy_above_hull_meV_per_atom": 21, "magnetic_order": "none"}, "notes_on_the_results": {"notes": ["Part of Sc 3d lies far down, among the s bands, which pull its lower mark down to −8.7 eV, so that isn't given as a value.", "Part of Zr 4d lies far down, among the s bands, which pull its lower mark down to −9.2 eV, so that isn't given as a value.", "Within 1.5 eV of the Fermi level the density of states, per eV and atom and averaged over about 0.1 eV, is highest (0.44) at +1.25 eV. Within 1.5 eV of the Fermi level it is lowest (0.11) at −1.30 eV."]}, "run_times": {"this_property": ["Our DFT code, r²SCAN single point with density of states (8 atoms, 432 k-points, 2,904-point k-mesh for the density of states): 17 s on 16 vCPUs (AMD EPYC)."]}}